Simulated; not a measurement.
{"formula": "C14H7Cl2FN2O3", "space_group": "P-1", "property": "electric field gradients and quadrupole couplings", "method": {"name": "r²SCAN+rVV10", "program": "dft", "known_error": "In our tests on 74 crystals, 83 quadrupole couplings of various elements lay typically 10% from the measured ones, and within 25% four times in five, though small ones can be far off."}, "notes": ["The gradients are for atoms at rest. Vzz is the tensor's principal value of largest size. A coupling is the size of eQVzz/h, for the isotope's tabulated quadrupole moment Q (Stone, IAEA, INDC(NDS)-0833, 2021). A site's number counts its element's sites in the structure's order.", "Our tests had no ²H, and no ¹⁴N in a molecule. Where water or a CH₃, NH₃ or NH₄ group turns, a measured coupling is an average, and can be far smaller.", "The remaining notes are on the crystal's structure and ground state.", "In a crystal of molecules, the gap in r²SCAN+rVV10 was typically 35 to 45% narrower than by G₀W₀ in our tests."], "caution": "Some of these results are doubtful; see the notes after them.", "structure": {"cell": {"a": 8.467, "b": 9.208, "c": 9.7, "alpha": 65.64, "beta": 76.98, "gamma": 70.14}, "sites": [["C", "2i", -0.0015, 0.4234, 0.3786], ["C", "2i", 0.0528, 0.7151, 0.5162], ["C", "2i", 0.0736, 0.1429, 0.5733], ["C", "2i", 0.1006, 0.4447, 0.7268], ["C", "2i", 0.2192, 0.7147, 0.518], ["C", "2i", 0.2586, 0.4533, 0.7343], ["C", "2i", 0.2491, 0.0361, 0.1395], ["C", "2i", 0.2342, 0.9528, 0.9517], ["C", "2i", 0.2774, 0.8746, 0.2483], ["C", "2i", 0.2607, 0.7891, 0.0517], ["C", "2i", 0.3145, 0.5892, 0.6341], ["C", "2i", 0.2841, 0.7492, 0.2012], ["C", "2i", 0.437, 0.8548, 0.4373], ["C", "2i", 0.4615, 0.7705, 0.604], ["H", "2i", 0.0546, 0.3408, 0.8064], ["H", "2i", 0.1967, 0.1649, 0.5632], ["H", "2i", 0.2161, 0.9872, 0.8343], ["H", "2i", 0.3379, 0.3548, 0.8196], ["H", "2i", 0.3087, 0.6221, 0.2802], ["H", "2i", 0.3588, 0.8282, 0.6725], ["H", "2i", 0.4182, 0.2278, 0.3766], ["O", "2i", 0.0526, 0.0067, 0.6517], ["O", "2i", 0.4661, 0.6, 0.6479], ["O", "2i", 0.4693, 0.071, 0.6592], ["N", "2i", 0.2299, 0.0725, -0.0032], ["N", "2i", 0.2988, 0.831, 0.4034], ["Cl", "2i", 0.2315, 0.2031, 0.1861], ["Cl", "2i", 0.2657, 0.6364, -0.0103], ["F", "2i", 0.1575, 0.4256, 0.3777]], "relaxed_in": "r²SCAN+rVV10", "starting_structure": "a measured one from the Crystallography Open Database"}, "values": {"sites": {"C1": {"Vzz_1e21_V_per_m2": -4.31, "asymmetry": 0.91}, "C2": {"Vzz_1e21_V_per_m2": 1.19, "asymmetry": 0.4}, "C3": {"Vzz_1e21_V_per_m2": 4.73, "asymmetry": 0.29}, "C4": {"Vzz_1e21_V_per_m2": 2.33, "asymmetry": 0.21}, "C5": {"Vzz_1e21_V_per_m2": -2.34, "asymmetry": 0.44}, "C6": {"Vzz_1e21_V_per_m2": 3.0, "asymmetry": 0.17}, "C7": {"Vzz_1e21_V_per_m2": -2.32, "asymmetry": 0.62}, "C8": {"Vzz_1e21_V_per_m2": 2.67, "asymmetry": 0.87}, "C9": {"Vzz_1e21_V_per_m2": -2.29, "asymmetry": 0.61}, "C10": {"Vzz_1e21_V_per_m2": -3.31, "asymmetry": 0.64}, "C11": {"Vzz_1e21_V_per_m2": -2.92, "asymmetry": 0.58}, "C12": {"Vzz_1e21_V_per_m2": 3.03, "asymmetry": 0.25}, "C13": {"Vzz_1e21_V_per_m2": 3.34, "asymmetry": 0.86}, "C14": {"Vzz_1e21_V_per_m2": 4.55, "asymmetry": 0.4}, "H1": {"Vzz_1e21_V_per_m2": 2.87, "asymmetry": 0.05, "isotope": "2H", "quadrupole_coupling_size_MHz": 0.198, "highest_NQR_line_MHz": 0.151}, "H2": {"Vzz_1e21_V_per_m2": 2.43, "asymmetry": 0.04, "isotope": "2H", "quadrupole_coupling_size_MHz": 0.168, "highest_NQR_line_MHz": 0.128}, "H3": {"Vzz_1e21_V_per_m2": 2.82, "asymmetry": 0.09, "isotope": "2H", "quadrupole_coupling_size_MHz": 0.195, "highest_NQR_line_MHz": 0.151}, "H4": {"Vzz_1e21_V_per_m2": 2.84, "asymmetry": 0.04, "isotope": "2H", "quadrupole_coupling_size_MHz": 0.196, "highest_NQR_line_MHz": 0.149}, "H5": {"Vzz_1e21_V_per_m2": 2.79, "asymmetry": 0.07, "isotope": "2H", "quadrupole_coupling_size_MHz": 0.193, "highest_NQR_line_MHz": 0.148}, "H6": {"Vzz_1e21_V_per_m2": 2.59, "asymmetry": 0.07, "isotope": "2H", "quadrupole_coupling_size_MHz": 0.179, "highest_NQR_line_MHz": 0.137}, "H7": {"Vzz_1e21_V_per_m2": 2.78, "asymmetry": 0.08, "isotope": "2H", "quadrupole_coupling_size_MHz": 0.192, "highest_NQR_line_MHz": 0.148}, "O1": {"Vzz_1e21_V_per_m2": -18.4, "asymmetry": 0.35, "isotope": "17O", "quadrupole_coupling_size_MHz": 11.4, "highest_NQR_line_MHz": 3.34}, "O2": {"Vzz_1e21_V_per_m2": 16.8, "asymmetry": 0.96, "isotope": "17O", "quadrupole_coupling_size_MHz": 10.4, "highest_NQR_line_MHz": 2.76}, "O3": {"Vzz_1e21_V_per_m2": -15.6, "asymmetry": 0.07, "isotope": "17O", "quadrupole_coupling_size_MHz": 9.68, "highest_NQR_line_MHz": 2.9}, "N1": {"Vzz_1e21_V_per_m2": -9.57, "asymmetry": 0.17, "isotope": "14N", "quadrupole_coupling_size_MHz": 4.73, "highest_NQR_line_MHz": 3.74}, "N2": {"Vzz_1e21_V_per_m2": -8.8, "asymmetry": 0.18, "isotope": "14N", "quadrupole_coupling_size_MHz": 4.35, "highest_NQR_line_MHz": 3.46}, "Cl1": {"Vzz_1e21_V_per_m2": 35.2, "asymmetry": 0.14, "Vzz_axis": "towards a neighbouring C", "isotope": "35Cl", "quadrupole_coupling_size_MHz": 69.6, "highest_NQR_line_MHz": 34.9}, "Cl2": {"Vzz_1e21_V_per_m2": 36.3, "asymmetry": 0.11, "Vzz_axis": "towards a neighbouring C", "isotope": "35Cl", "quadrupole_coupling_size_MHz": 71.6, "highest_NQR_line_MHz": 35.9}, "F": {"Vzz_1e21_V_per_m2": 27.4, "asymmetry": 0.17}}}, "ground_state": {"method": "r²SCAN+rVV10", "program": "dft", "energy_above_hull_meV_per_atom": 345, "magnetic_order": "none"}, "notes_on_the_results": {"notes": ["By Löwdin's projections, Cl1's p orbital along the axis of Vzz holds 1.27 electrons, and the two across it 1.93 each on average; Cl2's p orbital along the axis of Vzz holds 1.26 electrons, and the two across it 1.93 each on average. These counts move charge from anions to cations, so they compare only between sites with like neighbours, and to about 0.03 electron. In our tests such counts followed large changes of a gradient, but not always those of about 10%.", "Where the asymmetry is near 1, Vzz's sign and axis say little.", "The remaining notes are on the crystal's structure and ground state.", "The crystal's relaxation moved far from the starting structure.", "Its volume ends 6% smaller than in the measured structure from which it began. The calculation leaves out thermal and zero-point expansion."]}, "run_times": {"this_property": ["r²SCAN+rVV10 single point with electric field gradients (58 atoms, 64 k-points): 19 s on 16 vCPUs (AMD EPYC).", "r²SCAN+rVV10 single point (58 atoms, 64 k-points): 50 s on 16 vCPUs (AMD EPYC).", "Together these used 18 vCPU-minutes."]}}